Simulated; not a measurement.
{"formula": "Sm2S3", "space_group": "Pnma", "property": "lattice thermal conductivity", "of": {"temperature_K": 300}, "method": {"name": "the phonons' Boltzmann equation with three-phonon, four-phonon and isotope scattering, and wave-like tunnelling between branches, on forces from r²SCAN", "program": "Our DFT code, phono3py 4.13 and FourPhonon 1.3, with our own scripts for the force constants", "known_error": "In our test of r²SCAN near 300 K on 44 crystals that are bonded in three dimensions, it lay typically 13% above single crystals' measured values and 50% above polycrystals', and one in ten was off by a factor of 2."}, "notes": ["The conductivity is a mean over directions, for the perfect lattice as it is at 0 K, whether or not that survives to this temperature.", "The force constants were fitted to the forces in 70 randomly displaced supercells, with Born charges found by perturbation theory in our DFT code with r²SCAN.", "The strongest bonds set the cubic forces' share, which says little of a loosely held atom.", "The carriers' medians are weighted by the heat that each mode carries, and that of the free path needn't be the product of the other two. These medians follow whichever modes still carry the heat, so more scattering can raise them.", "The carriers' speed along a direction is only its part that way, and the figures that name no direction are of the mean.", "Branches are counted from the lowest at each wavevector.", "The phonons' mesh has 315 wavevectors, and a listed mode's share of the heat is that of all its equivalent wavevectors together. The modes nearest Γ also stand for the longer waves that the mesh misses, so their shares, and those of the lowest frequencies, depend on the mesh.", "Tunnelling between branches is in the conductivity, and is left out of the shares of the heat and of the medians.", "The 4f levels of Sm, which scatter phonons and hold heat in a real crystal, are left out.", "An element's sites are numbered in the order in which the structure lists them.", "Wavevectors q are in the reciprocal axes of the conventional cell.", "Our tests of these vibrations against measurement had no crystal with a partly filled 4f shell in the core.", "The remaining notes are on the crystal's structure and ground state.", "Sm is calculated as trivalent, with its 4f electrons held in the core, so their moment and levels are left out. Its PAW file is pslibrary's, regenerated with an added f projector that was set by agreement with VASP.", "Sm's empty 4f level may really lie below the conduction band, and narrow the gap."], "caution": "The crystal's structure or ground state is in some doubt; see the notes after the results.", "structure": {"cell": {"a": 7.426, "b": 3.986, "c": 15.479}, "sites": [["Sm", "4c", 0.143, 0.25, 0.2043], ["Sm", "4c", 0.2652, 0.25, 0.9565], ["S", "4c", 0.0099, 0.25, 0.3916], ["S", "4c", 0.1482, 0.25, 0.7813], ["S", "4c", 0.3749, 0.25, 0.5675]], "relaxed_in": "r²SCAN", "starting_structure": "a calculated one from the Materials Project"}, "values": {"conductivity_W_per_m_K": 2.7, "conductivity_by_axis_W_per_m_K": {"a": 2.3, "b": 3.9, "c": 1.8}, "isotopically_pure_conductivity_W_per_m_K": 2.7, "conductivity_in_100_nm_grains_W_per_m_K": 2.0, "conductivity_by_axis_within_one_100_nm_grain_W_per_m_K": {"a": 1.7, "b": 2.9, "c": 1.3}, "frequency_below_which_heat_is_carried_in_100_nm_grains_cm-1": {"50%": 63, "90%": 136}, "percent_of_heat_by_the_lowest_three_branches_in_100_nm_grains": 41, "lattice_thermal_diffusivity_mm2_per_s": 1.6, "isochoric_heat_capacity_MJ_per_m3_K": 1.68, "heat_carriers": {"median_free_path_nm": 25, "median_speed_km_per_s": 2.4, "median_lifetime_ps": 9.7, "percent_of_heat_capacity_that_carries_half_the_heat": 1.0}, "heat_carriers_along_the_best_direction": {"median_speed_km_per_s": 1.7, "median_lifetime_ps": 7.3, "percent_of_heat_capacity_that_carries_half_the_heat": 1.2}, "heat_carriers_along_the_worst_direction": {"median_speed_km_per_s": 1.9, "median_lifetime_ps": 12, "percent_of_heat_capacity_that_carries_half_the_heat": 0.3}, "frequency_below_which_heat_is_carried_cm-1": {"50%": 49, "90%": 124}, "percent_of_heat_by_frequency_cm-1": {"0 to 20": 9, "20 to 40": 27, "40 to 60": 24, "60 to 80": 12, "80 to 100": 9, "100 to 120": 7, "120 to 140": 5, "140 to 160": 2, "over 160": 5}, "percent_of_heat_by_branch": {"1": 17, "2": 20, "3": 15, "4": 6, "5": 8, "6": 2, "7 to 60": 33}, "modes_that_carry_the_most_heat": [{"branch": 3, "at": "q = (0, 1/15, 0)", "equivalent_wavevectors": 2, "frequency_cm-1": 29, "speed_km_per_s": 5.1, "lifetime_ps": 51, "percent_of_heat": 4.7}, {"branch": 3, "at": "q = (1/7, 1/15, 0)", "equivalent_wavevectors": 4, "frequency_cm-1": 42, "speed_km_per_s": 4.8, "lifetime_ps": 18, "percent_of_heat": 2.9}, {"branch": 5, "at": "q = (1/7, 1/15, 1/3)", "equivalent_wavevectors": 8, "frequency_cm-1": 53, "speed_km_per_s": 4.3, "lifetime_ps": 11, "percent_of_heat": 2.7}, {"branch": 3, "at": "q = (1/7, 0, 0)", "equivalent_wavevectors": 2, "frequency_cm-1": 28, "speed_km_per_s": 4.3, "lifetime_ps": 31, "percent_of_heat": 2.5}, {"branch": 5, "at": "q = (1/7, 0, 1/3)", "equivalent_wavevectors": 4, "frequency_cm-1": 46, "speed_km_per_s": 4.2, "lifetime_ps": 17, "percent_of_heat": 2.5}, {"branch": 2, "at": "q = (1/7, 1/15, 1/3)", "equivalent_wavevectors": 8, "frequency_cm-1": 31, "speed_km_per_s": 2.7, "lifetime_ps": 24, "percent_of_heat": 2.4}, {"branch": 1, "at": "q = (1/7, 1/15, 0)", "equivalent_wavevectors": 4, "frequency_cm-1": 22, "speed_km_per_s": 2.5, "lifetime_ps": 39, "percent_of_heat": 1.8}, {"branch": 2, "at": "q = (0, 1/15, 0)", "equivalent_wavevectors": 2, "frequency_cm-1": 16, "speed_km_per_s": 2.8, "lifetime_ps": 60, "percent_of_heat": 1.7}], "heat_capacity_weighted_anharmonic_linewidth_percent_of_frequency": 2.1, "cubic_forces_at_classical_thermal_displacements_percent_of_harmonic": 16, "four_phonon_percent_of_heat_carrying_phonons_scattering": 5, "tunnelling_percent_of_conductivity": 8}, "ground_state": {"method": "r²SCAN", "program": "our DFT code", "energy_above_hull_meV_per_atom": 0, "magnetic_order_without_4f_moments": "none"}, "notes_on_the_results": {"notes": ["The conductivity would be 5% higher without four-phonon scattering, and 1% lower in the relaxation-time approximation.", "Our own correction for the longest sound waves, which phono3py's mesh samples poorly, gives 12% of the conductivity.", "The grains' walls are taken to scatter every phonon. The conductivity in grains includes 0.21 W/(m K) of tunnelling, which was calculated again with the walls' scattering added to the modes' widths. The values by axis within one grain include tunnelling.", "Tunnelling isn't calculated again for the mean values without four-phonon scattering and with one isotope of each element, but is held at 0.21 W/(m K).", "By the fitted force constants, the lowest optical mode at Γ is 47 cm⁻¹, moving the atoms mostly along a, with 88% of its kinetic energy on Sm (79% on Sm1) and 12% on S; and the lowest mode of the waves that double the cell, at q = (0, 0, 1/2), is 28 cm⁻¹, moving the atoms mostly along b, with 77% of its kinetic energy on Sm (40% on Sm2 and 37% on Sm1) and 23% on S. Under 40 cm⁻¹ the fit can be off by tens of cm⁻¹, and can hide a weak instability. A mode can be low because its atoms are heavy, so these shares needn't show which atom is held most loosely.", "A separate calculation of its harmonic spectrum, by frozen waves, found no imaginary mode at its own wavevectors.", "The remaining notes are on the crystal's structure and ground state.", "Learned potentials relaxed some other structures of this formula and put them higher, and DFT didn't calculate them, so one may still be lower.", "At its size, the gap in r²SCAN is typically 20 to 40% too narrow, by our tests, and can be under half the real one."]}, "run_times": {"this_property": ["Drawing of randomly displaced supercells: 2 s on 4 vCPUs (Intel Xeon).", "Our DFT code, r²SCAN single point, 74 runs: from 9 s (60 atoms, 4 k-points) to 55 s (100 atoms, 12 k-points) on 16 vCPUs (AMD EPYC), summing to 23 min.", "Our DFT code, r²SCAN DFPT permittivity and Born charges with their ground state (20 atoms, 48 k-points, 288-point k-mesh for the field's response in a reduced basis): 3.6 min on 16 vCPUs (AMD EPYC).", "phono3py and FourPhonon, phonon Boltzmann transport with three-phonon scattering and randomly sampled four-phonon processes, after a fit of force constants to given forces (20 atoms, 315 three-phonon q-points): 3.7 min on 16 vCPUs (Intel Xeon).", "Together these used 8.0 vCPU-hours."]}}